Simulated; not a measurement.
{"formula": "Si2ON2", "space_group": "Cmc2_1", "property": "point defect", "of": {"defect": "Mn on Si's site"}, "method": {"name": "HSE06 supercell at one k-point, with the atoms relaxed from where r²SCAN left them after a search in PBEsol, and corrected for its size, with r²SCAN's changes of energy in a larger supercell of 160 atoms", "program": "VASP 6.6.1, with our DFT code for the band gap and the permittivities, and pydefect 0.10.1 for the correction", "known_error": "Twelve levels of V to Ni in five semiconductors, none an oxide or halide, lay 0.2 eV too near the valence band on average and up to 0.75; those tests had no larger supercell and no relaxation in the hybrid. This method failed a later check on 3d metals on a host atom's site, though it would have passed without the cases in Ge. It missed 10 of 29 measured levels, and we allowed at most a fifth. With each missed one put at a band edge, it was off by 22% of the gap on average, and a guess of mid-gap by 22%. That leaves out 16 more, which it hadn't settled or hadn't been run for. Of the 14 in hosts other than Ge it missed 1, and was off by 9%, against that guess's 22%."}, "notes": ["Charges from +3 to −3 were calculated, in a supercell of 80 atoms whose images lie 10.5 Å apart. There, at one mean-value k-point, away from Γ, VASP relaxed 56 defect structures with PBEsol, and then, with r²SCAN, the best at each charge that the defect held. A relaxation stops, often at its first step in the second functional, once it is predicted to gain under 4 meV more in the first or 8 meV in the second, and that gain is counted. One that runs out of steps may have up to 50 meV left. The size correction (after Kumagai and Oba) uses a static permittivity of 5.3 to 6.4 by axis.", "Where Mn has a partly filled d or f shell, its levels are less sure, since its starting structures and spins come from semilocal functionals, and a hybrid too can misplace such a shell.", "Only the nearest neighbours are listed, so longer bonds may be left out.", "The remaining notes are on the crystal's structure and ground state.", "The gap in r²SCAN is typically 20 to 30% too narrow, by our tests."], "caution": "Some of these results are doubtful; see the notes after them.", "structure": {"cell": {"a": 8.885, "b": 5.501, "c": 4.856}, "sites": [["Si", "8b", 0.1768, 0.1506, 0], ["O", "4a", 0, 0.2108, 0.0513], ["N", "8b", 0.2183, 0.1241, 0.6552]], "relaxed_in": "r²SCAN", "starting_structure": "a measured one from the Crystallography Open Database"}, "values": {"host_band_gap_eV": 6.59, "stable_charges": [1, 0, -1, -2], "further_charges_may_be_stable": true, "transition_levels": [{"charges": "+1/0", "above_valence_band_eV": 0.97, "below_conduction_band_eV": 5.62}, {"charges": "0/-1", "above_valence_band_eV": 2.1, "below_conduction_band_eV": 4.49}, {"charges": "-1/-2", "above_valence_band_eV": 3.78, "below_conduction_band_eV": 2.8}], "capture_of_a_carrier": {"charge_before": -2, "captures": "hole", "zero_phonon_line_eV": 3.78, "relaxation_energy_eV": 1.04, "mean_phonon_energy_meV": 94, "huang_rhys_factor": 11.1, "classical_barrier_to_nonradiative_capture_eV": 1.81, "emission_peak_if_radiative_eV": 2.74, "emission_width_at_300_K_eV": 0.76}}, "ground_state": {"method": "r²SCAN", "program": "our DFT code", "energy_above_hull_meV_per_atom": 0, "magnetic_order": "none"}, "notes_on_the_results": {"notes": ["VASP then relaxed the perfect cell and seven of the defect's structures in HSE06, on the same lattice. The perfect cell's atoms moved by up to 0.03 Å, which gained 0.02 eV, and the defect's structures were given the same moves beforehand. The valence-band top is the perfect cell's highest level, moved by r²SCAN's step from its k-point to the true top. The gap of 6.59 eV is HSE06's by our DFT code on r²SCAN's structure, less the 0.02 eV by which relaxing narrowed it at the cell's k-point.", "With r²SCAN, VASP also relaxed the states that are stable or nearly so in a larger supercell, of 160 atoms whose images lie 13.2 Å apart, and corrected them likewise. That changed their energies by −0.03 eV at +1, −0.01 eV at 0, −0.04 eV at −1, −0.20 eV at −2 and −0.08 eV at −3. HSE06 wasn't run in that cell, and its energies at those charges are given the same changes. A still larger cell might move a level by up to as much again, either way.", "As the Fermi level rises through the gap, the defect's charge goes from +1 to 0, then −1, then −2. (+1/0) lies 0.97 eV above the valence-band top and 5.62 eV below the conduction-band bottom. (0/−1) lies 2.10 eV above the valence-band top and 4.49 eV below the conduction-band bottom. (−1/−2) lies 3.78 eV above the valence-band top and 2.80 eV below the conduction-band bottom.", "Counting from the valence-band top, the study from r²SCAN's energies, in HSE06's gap of 6.61 eV on r²SCAN's structure, has (+1/0) at 1.56 eV; (0/−1) at 2.66 eV; (−1/−2) at 4.15 eV.", "At a charge of +1, with two unpaired electrons and 94% of the atoms' spin on one Mn, it has 1 O at 1.68 Å and 3 N at 1.76 Å, where Si had 1 O at 1.62 Å and 3 N at 1.72 Å. At a charge of 0, with three unpaired electrons and 93% of the atoms' spin on one Mn, it has 1 O at 1.77 Å and 3 N at 1.81 to 1.84 Å, where Si had 1 O at 1.62 Å and 3 N at 1.72 Å. At a charge of −1, with four unpaired electrons and 96% of the atoms' spin on one Mn, it has 1 O at 1.81 Å and 3 N at 1.87 to 1.94 Å, where Si had 1 O at 1.62 Å and 3 N at 1.72 Å. At a charge of −2, with five unpaired electrons and 96% of the atoms' spin on one Mn, it has 1 O at 1.92 Å and 3 N at 1.98 to 2.02 Å, where Si had 1 O at 1.62 Å and 3 N at 1.72 Å.", "In HSE06 some of the charge is in a band at a charge of +3, so that state is left out.", "At a charge of +3 the run of a structure that isn't among the stable ones in r²SCAN didn't finish soundly, and is left out.", "The defect's own relaxation in HSE06 gained 0.02 eV at +1, 0.01 eV at 0, 0.01 eV at −1, 0.01 eV at −2 and 0.05 eV at −3.", "At a charge of −2 the defect can capture a hole from the valence-band top, which frees 3.78 eV. The atoms then move, by 2.2 amu^½ Å in mass-weighted distance, and give 1.04 eV to phonons, so the emission peaks at 2.74 eV. Of that relaxation, 0.30 eV is the correction for the cell's size, mostly for the ions' polarisation beyond it. The motion and its forces are only those within the cell. By the forces that set off that motion, the phonons' mean energy is 94 meV, and so the Huang–Rhys factor is 11. That makes the band 0.74 eV wide at half its height in the cold, and 0.76 eV at 300 K. The two states' parabolas cross 1.8 eV up, which is the classical barrier to capture without light. Any error in HSE06's gap passes into these energies. Stiff modes rule the phonons' mean energy, so the Huang–Rhys factor is a lower bound. This isn't the light of a transition within Mn's own d or f shells, which wasn't calculated. In our one test, HSE06 put the emission of C in GaN 0.6 eV too low.", "HSE06 often makes so wide a gap too narrow, by a few tenths of an eV or, in the widest, by over 2 eV, so levels may lie further from one edge or both than is given, and one just inside the true gap may be missed.", "The functionals r²SCAN and HSE06 agree that this defect can turn positive (a donor level) or negative (an acceptor level), and that it is stable at a charge of +1, 0, −1 and −2. A level counts here however deep it is, and needn't dope the crystal. Further charges may be stable in each. The defect has no settled list of charges in DD-RSH-CAM. Of the levels that can be compared, (+1/0) differs most: r²SCAN and HSE06 put it 24% and 15% of the way up their gaps, and differ by 9% of the gap. Levels that aren't settled in DD-RSH-CAM are left out of this comparison, and the functionals may differ more on those. These results aren't independent: each hybrid starts from r²SCAN's structures and spins and tries no other charge, and r²SCAN takes HSE06's band edges.", "Across a series of dopants on Si's site in this crystal, r²SCAN, HSE06 and DD-RSH-CAM mostly agree on the trend of the levels that all three give as values. Among 9 dopants, 36 pairs of those levels have the same charges and lie at least 5% of the gap apart in some functional, and all three put 34 of these pairs in the same order. That leaves out any level that one of them doesn't settle, on which they may agree less. On whether a dopant can turn positive, negative, both or neither anywhere in the gap, they agree for 6 of the 7 whose stable charges all three give."]}, "run_times": {"this_property": ["Our DFT code, r²SCAN single point (10 atoms, 72 k-points): 4 s on 4 vCPUs (AMD EPYC).", "Our DFT code, HSE06 single point with band energies (10 atoms, 60 k-points, bands at 2 k-points): 28 s on 16 vCPUs (AMD EPYC).", "Our DFT code, r²SCAN single point with band energies (10 atoms, 180 k-points, bands at 4 k-points): 5 s on 4 vCPUs (AMD EPYC).", "Our DFT code, r²SCAN DFPT Γ-point phonons, permittivity and Born charges with their ground state (10 atoms, 72 k-points, further k-points of its own for the field's response): 14 s on 16 vCPUs (AMD EPYC).", "pydefect, finite-size charge corrections, 69 runs: 1 to 4 s each on 4 vCPUs, summing to 2.4 min.", "Its runs, timed or not, include those on the perfect crystal, and the semilocal search for the defect's structures."]}}